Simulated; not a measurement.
{"series": "O in place of N at the dislocations of GaN", "what_changes": "the dislocation", "about": "These values are gathered from the members' own records, and the series may have further members that aren't given here. A pair of members is compared in the methods that have both. The methods disagree on it if two put it in opposite orders, each by more than any stated margin, and it's otherwise too close to tell if one is within that margin. Signs are counted likewise. A percentage is null where the mean size is within the margin. Agreement between methods doesn't show that they're right.", "quantities": [{"quantity": "the binding energy at the best place found, with the Fermi level at mid-gap unless a note says otherwise, in eV (positive for attraction)", "methods_and_checks": ["Plane-wave PAW DFT, on periodic arrays of dislocations 1 to 4 nm apart. r²SCAN relaxed the structures, and the other methods are single points. This kind of calculation missed its small check against measurements. In Si, r²SCAN binds neutral O 44% and neutral B 90% more strongly than measured, and neutral Au 53% more weakly, though measurements average over sites. A weaker check of sites, mostly against images of nitride alloys, passed with 9 of 10: in eight cases in GaN, AlN and diamond (four from one experiment) r²SCAN puts the solute on the observed side of the core, as its size alone would, and in GaN it picks the dislocation that gathers more Al, but not the one that gathers more Mg. Binding energies in other hosts, and the charge levels, are unchecked."], "members": [{"member": "perfect basal screw dislocation (shuffle set)", "note": "Its charge is +1 at the core and +1 in the perfect crystal.", "r²SCAN": 0.63, "HSE06": 0.66, "dielectric-dependent r²SCAN hybrid": 0.74}, {"member": "threading edge (a-type) dislocation (5/7 ring)", "note": "Its charge is 0 at the core and +1 in the perfect crystal. Its Fermi level is 51% of the way up the gap.", "r²SCAN": 1.29, "HSE06": 0.98, "dielectric-dependent r²SCAN hybrid": 1.3}, {"member": "threading edge (a-type) dislocation (8 ring)", "note": "Its charge is +1 at the core and +1 in the perfect crystal. Its record lists doubts.", "r²SCAN": 1.14, "HSE06": 1.15, "dielectric-dependent r²SCAN hybrid": 1.19}, {"member": "threading screw (c-type) dislocation", "note": "Its charge is +1 at the core and +1 in the perfect crystal.", "r²SCAN": 1.17, "HSE06": 1.22, "dielectric-dependent r²SCAN hybrid": 1.32}, {"member": "threading mixed (a+c) dislocation", "note": "Its charge is +1 at the core and +1 in the perfect crystal. Its record lists doubts.", "r²SCAN": 1.32, "HSE06": 1.36, "dielectric-dependent r²SCAN hybrid": 1.4}], "agreement": {"margin": 0.03, "all methods": {"on_each_member's_sign": {"agree": 5, "disagree": 0}, "on_each_pair's_order": {"agree": 6, "disagree": 2, "too_close_to_tell": 2}}, "HSE06 against r²SCAN": {"on_each_member's_sign": {"agree": 5, "disagree": 0}, "on_each_pair's_order": {"agree": 6, "disagree": 2, "too_close_to_tell": 2}, "mean_difference": -0.036, "mean_absolute_difference_as_percent_of_the_mean_size": 7.9, "mean_absolute_difference_in_changes_between_members_as_percent_of_their_mean_size": 49.0}, "dielectric-dependent r²SCAN hybrid against r²SCAN": {"on_each_member's_sign": {"agree": 5, "disagree": 0}, "on_each_pair's_order": {"agree": 7, "disagree": 0, "too_close_to_tell": 3}, "mean_difference": 0.08, "mean_absolute_difference_as_percent_of_the_mean_size": 7.2, "mean_absolute_difference_in_changes_between_members_as_percent_of_their_mean_size": 22.2}}}]}